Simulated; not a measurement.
{"formula": "LaNpO5", "space_group": "C2/c", "property": "spin–orbit splittings at the band edges", "method": {"name": "r²SCAN with spin–orbit coupling", "program": "dft", "known_error": "In our tests on 11 semiconductors with no atom heavier than tellurium, r²SCAN's split-off energies were typically 5% under the measured ones (in Carrier and Wei, arXiv:cond-mat/0403409), while its gaps are usually too narrow, and its spin splittings have had only one test against measurement (Sakano et al., arXiv:1205.3005)."}, "notes": ["The bands, and so the gap, were made self-consistent with spin–orbit coupling, with no atom moved.", "The crystal has an inversion, which with time reversal keeps every level twofold, so no band's spins are split.", "Coordinates of k are in the reciprocal axes of the conventional cell.", "The remaining notes are on the crystal's structure and ground state.", "Where empty 5f levels set the gap, that in r²SCAN can be far narrower than a hybrid functional's, and we haven't tested it against measurement.", "With spin–orbit coupling a gap in r²SCAN is usually too narrow, so it needn't be nearer the real one than the gap without."], "structure": {"cell": {"a": 9.521, "b": 6.738, "c": 8.246, "beta": 115.68}, "sites": [["La", "4e", 0, 0.4559, 0.25], ["Np", "4a", 0, 0, 0], ["O", "4e", 0, 0.0969, 0.25], ["O", "8f", 0.0049, 0.2932, 0.9678], ["O", "8f", 0.2185, 0.0082, 0.6112]], "relaxed_in": "r²SCAN", "starting_structure": "a guess, made by putting other elements into another crystal's structure, and relaxing or resizing it with learned potentials"}, "values": {"r²SCAN_gap_without_the_coupling_eV": 1.41, "r²SCAN_gap_with_the_coupling_eV": 1.04, "valence_top_at": "Γ", "conduction_bottom_at": "zone-boundary point k = (1, 0, 0)", "valence_spin_splitting_meV": 0, "valence_spin_splitting_coefficient_α_eV_Å": 0, "conduction_spin_splitting_meV": 0, "conduction_spin_splitting_coefficient_α_eV_Å": 0}, "ground_state": {"method": "r²SCAN", "program": "dft", "energy_above_hull_meV_per_atom": 9, "magnetic_order": "none"}, "notes_on_the_results": {"notes": ["Without the coupling, neither edge is a threefold level that lies clear of the other bands, so no split-off energy is given."]}, "run_times": {"this_property": ["r²SCAN+SOC single point with band energies (14 atoms, 45 k-points, with a search for the band edges over many further k-points): 3.2 min on 16 vCPUs (Intel Xeon)."]}}